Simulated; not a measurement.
{"formula": "Mg2CoN2", "space_group": "C2/m", "property": "magnetic ordering temperature, exchange couplings and magnons", "method": {"name": "r²SCAN linear response, with a classical Monte Carlo", "program": "The DFT code and UppASD 6.0.2", "known_error": "On insulators it came within a fifth of the measured ordering temperature for 10 of 16 in our first test, but within a quarter for only 3 of 11 in a second, where it gave 0.5 to 5 times the measured one."}, "notes": ["The spins are turned slightly, with all the electrons free to relax, and the energy is mapped on E = −Σ J e·e over pairs of unit vectors, so a positive J favours parallel spins.", "The magnons are from linear spin-wave theory without anisotropy.", "The response is on a k-mesh of 98 points, with 212 empty bands and a smearing of 0.05 eV.", "The Curie–Weiss temperature is much rougher than an ordering temperature, and can have the wrong sign where couplings compete.", "A coupling's neighbours are the number of such pairs that an atom of its first site has, on average.", "With the same couplings, quantum spins S would have mean-field and Curie–Weiss temperatures (S + 1)/S times as large as these classical ones.", "An element's sites are numbered as they come in the structure.", "The remaining notes are on the crystal's structure and ground state.", "r²SCAN can choose the wrong magnetic order, or give one to a crystal that really has none.", "r²SCAN puts the magnetic metals Cr, Fe and Co too low in energy beside many of their compounds, so this crystal's energy above the hull may be too high."], "caution": "The crystal's structure or ground state is in some doubt; see the notes after the results.", "values": {"neel_temperature_K": 211, "mean_field_temperature_K": 933, "curie_weiss_temperature_K": -838, "model_keeps_the_order": true, "magnon_bandwidth_meV": 176, "fastest_magnon_speed_km_per_s": 58, "slowest_magnon_speed_km_per_s": 17, "mean_spins_with_what_they_induce_μB": {"Co": 2.23}, "chief_couplings": [{"pair": "Co–Co", "distance_Å": 2.38, "neighbours": 1, "spins": "opposed", "J_meV": -204.2}, {"pair": "Co–Co", "distance_Å": 3.91, "neighbours": 2, "spins": "opposed", "J_meV": -6.5}, {"pair": "Co–Co", "distance_Å": 4.22, "neighbours": 2, "spins": "parallel", "J_meV": -3.8}, {"pair": "Co–Co", "distance_Å": 4.74, "neighbours": 2, "spins": "parallel", "J_meV": 6.7}, {"pair": "Co–Co", "distance_Å": 5.5, "neighbours": 4, "spins": "parallel", "J_meV": 1.5}, {"pair": "Co–Co", "distance_Å": 6.2, "neighbours": 4, "spins": "opposed", "J_meV": -2.0}]}, "structure": {"cell": {"a": 10.146, "b": 4.225, "c": 6.32, "beta": 119.68}, "sites": [["Mg", "4i", 0.0335, 0, 0.2444], ["Mg", "4i", 0.3275, 0, 0.9247], ["Co", "4i", 0.3648, 0, 0.3866], ["N", "4i", 0.1821, 0, 0.1037], ["N", "4i", 0.4735, 0, 0.7142]], "relaxed_in": "r²SCAN", "starting_structure": "a calculated one from the Materials Project"}, "ground_state": {"method": "r²SCAN", "program": "dft", "energy_above_hull_meV_per_atom": 59, "magnetic_order": "antiferromagnetic"}, "notes_on_the_results": {"notes": ["In this calculation it is an insulator. The moment on N1 (0.14 μB) counts as induced, and not as a spin.", "All of one atom's couplings add up to: Co +241 meV. In such a sum each counts as positive where it favours this order. The model fades them out between 7 and 14 Å, and each sum is of the faded ones, though the chief couplings are given whole. In the model, parallel spins lie 229 meV per spin above this order, with the structure held.", "In the model this order is stable against every small turn, so no spiral, canting or other order lies lower.", "The remaining notes are on the crystal's structure and ground state.", "Another structure of this formula, one built by analogy with a form of Ca₂CoN₂, in space group Cmme, lies 25 meV per atom below the crystal.", "Without a U, the gap in r²SCAN of a compound with moments on an open d shell can be several times too narrow."]}, "run_times": {"this_property": ["r²SCAN single point (20 atoms, 100 k-points, spin-polarised, light settings): 16 s on 16 vCPUs (AMD EPYC).", "r²SCAN single point with exchange couplings (20 atoms, 98 k-points, spin-polarised): 7.3 min on 16 vCPUs (AMD EPYC).", "UppASD, classical Heisenberg Monte Carlo temperature scan with the model's ground state and spin waves (4 spins and 384 couplings per cell, supercells of some thousands of spins): 35 s on 16 vCPUs (AMD EPYC).", "Together these used 2.2 vCPU-hours."]}}